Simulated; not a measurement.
{"formula": "MgHfSe3", "space_group": "Cmc2_1", "property": "band gap", "method": {"name": "HSE06, without phonons or spin–orbit coupling, but for the values that name the coupling", "program": "dft", "known_error": "In our tests on 150 semiconductors to which it gave 1 to 4 eV, HSE06 missed the measured gap by 0.3 eV on average, and was up to about 1 eV too narrow in ionic ones."}, "notes": ["HSE06's band edges were sought on its k-mesh, at points where the ground state's bands lie at or near their edges, and where its own levels pointed to a narrower gap. So a place that symmetry doesn't fix is usually taken from those bands, and is only rough.", "The change that spin–orbit coupling makes to the gap is from HSE06 made self-consistent with it.", "In our tests on 16 gaps under 4 eV, HSE06 with the coupling was 0.2 eV narrower than measured on average, and it can be 1 eV narrower in an ionic crystal.", "Coordinates of k are in the reciprocal axes of the conventional cell."], "structure": {"cell": {"a": 3.818, "b": 19.094, "c": 6.702}, "sites": [["Mg", "4a", 0, 0.154, 0], ["Hf", "4a", 0, 0.3443, 0.0348], ["Se", "4a", 0, 0.0911, 0.3485], ["Se", "4a", 0, 0.2498, 0.6746], ["Se", "4a", 0, 0.418, 0.3398]], "relaxed_in": "r²SCAN+rVV10", "starting_structure": "a calculated one from the Alexandria database"}, "values": {"band_gap_eV": 2.05, "gap_type": "indirect", "valence_top_at": "near k = (0.05, 0, 0.21)", "conduction_bottom_at": "near k = (0, 0.33, 0)", "least_direct_gap_eV": 2.09, "least_direct_gap_at": "near k = (0, 0, 0.2)", "band_gap_with_spin_orbit_eV": 1.99, "gap_type_with_spin_orbit": "indirect, but nearly direct", "least_direct_gap_with_spin_orbit_eV": 2.02}, "ground_state": {"method": "r²SCAN+rVV10", "program": "dft", "energy_above_hull_meV_per_atom": 101, "band_gap_eV": 1.63, "band_gap_with_spin_orbit_eV": 1.57, "magnetic_order": "none"}, "notes_on_the_results": {"notes": ["At their nearest, the two edges' k-points lie 0.24 Å⁻¹ apart."]}, "run_times": {"this_property": ["HSE06 single point with band energies, 2 runs (10 atoms, 36 k-points): 34 s (bands at 7 k-points) and 36 s (bands at 3 k-points) on 16 vCPUs (AMD EPYC).", "HSE06+SOC single point with band energies (10 atoms, 36 k-points, bands at 3 k-points): 2.3 min on 32 vCPUs (AMD EPYC).", "Together these used 93 vCPU-minutes."]}}